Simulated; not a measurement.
{"formula": "Ag2Ga2Se3S", "space_group": "C2", "property": "point defect", "of": {"defect": "Ag vacancy"}, "method": {"name": "r²SCAN supercell at one k-point, searched from several starting structures in PBEsol, corrected for its size, and set against HSE06's band edges", "program": "VASP 6.6.1, with our DFT code for the band edges and the permittivity, and pydefect 0.10.1 for the correction", "known_error": "This sort of defect wasn't checked systematically, but donors' levels deeper than 0.1 eV were 0.4 eV from measured ones on average, and anion vacancies' 0.6 eV; formation energies were 0.5 eV off for Schottky and Frenkel pairs, nearly all in halides, and a like calculation of neutral oxygen vacancies was 0.8 eV off."}, "notes": ["Charges from +1 to −1 were calculated, in a supercell of 48 atoms whose images lie 10.9 Å apart. There, at one mean-value k-point, away from Γ, VASP relaxed six defect structures with PBEsol, and then, with r²SCAN, the best at each charge that the defect held. A relaxation stops, often at its first step in the second functional, once it is predicted to gain under 4 meV more in the first or 8 meV in the second, and that gain is counted. One that runs out of steps may have up to 50 meV left. The size correction (after Kumagai and Oba) uses a static permittivity of 10.1 to 10.4 by axis.", "The remaining notes are on the crystal's structure and ground state.", "r²SCAN puts Cu's and Ag's filled d levels too high, so such a compound's gap is typically 0.6 to 1.1 eV too narrow, and can close."], "structure": {"cell": {"a": 12.29, "b": 6.011, "c": 5.883, "beta": 118.43}, "sites": [["Ag", "4c", 0.1139, 0, 0.8276], ["Ga", "4c", 0.1246, 0.4961, 0.3764], ["Se", "2a", 0, 0.7206, 0], ["Se", "4c", 0.2429, 0.2359, 0.2699], ["S", "2b", 0, 0.3002, 0.5]], "relaxed_in": "r²SCAN", "starting_structure": "a calculated one from the Materials Project"}, "values": {"host_band_gap_eV": 1.64, "stable_charges": [0, -1], "transition_levels": [{"charges": "0/-1", "above_valence_band_eV": 0.06, "below_conduction_band_eV": 1.59, "kind": "shallow acceptor"}], "formation_energy_with_fermi_level_at_valence_band_top_eV": {"0": 0.82, "-1": 0.88}, "formation_energy_with_fermi_level_in_mid_gap_eV": 0.06, "growth_for_these_energies": {"favours_the_defect": "most", "chemical_potentials_from_elements_at_0_K_eV": {"Ag": -0.41}, "in_equilibrium_with": ["elemental Se", "solid AgGaSe₂ from the Materials Project", "solid Ga₂SeS₂ (structure by analogy)"]}, "opposite_growth": {"chemical_potentials_from_elements_at_0_K_eV": {"Ag": 0.0}, "in_equilibrium_with": ["elemental Ag"], "adds_to_formation_energy_eV": 0.41}}, "ground_state": {"method": "r²SCAN", "program": "our DFT code", "energy_above_hull_meV_per_atom": 2, "magnetic_order": "none"}, "notes_on_the_results": {"notes": ["Aligned by the mean electrostatic potential, HSE06's valence-band top lies 0.39 eV below r²SCAN's, and its conduction-band bottom 0.22 eV above r²SCAN's, whose gap is 1.04 eV with the supercell's settings. Unless it is said below, a deep level stays put while those edges move, so its depth changes by that edge's shift.", "The level (0/−1) is shallow: no deeper state of its hole was found by a search that began in PBEsol, and a hydrogen-like model with a calculated band mass of 0.44 free-electron masses binds it by roughly 0.056 eV.", "At a charge of −1, its nearest S (at first 2.52 Å away) moves about 0.15 Å inwards, and its 3 nearest Se (at first 2.63 to 2.71 Å away) move about 0.2 Å inwards.", "These energies put the crystal 2 meV per atom above its competing phases of other formulas, which is within the functional's error, so it is taken as level with them, which narrows the chemical potentials' range or fixes them.", "With the Fermi level less than 0.76 eV below the conduction-band bottom its energy is below zero, so it would form until it had pushed the Fermi level back."]}, "run_times": {"this_property": ["Our DFT code, r²SCAN single point (8 atoms, 60 k-points): 11 s on 4 vCPUs (AMD EPYC).", "Our DFT code, HSE06 single point with band energies (8 atoms, 75 k-points, bands at 1 k-point): 1.7 min on 16 vCPUs (AMD EPYC).", "Our DFT code, r²SCAN single point with band energies (8 atoms, 5×5×5 k-mesh, bands at 4 k-points): 20 s on 4 vCPUs (AMD EPYC).", "Our DFT code, r²SCAN DFPT Γ-point phonons, permittivity and Born charges with their ground state (8 atoms, 135 k-points, 594-point k-mesh for the density and further k-points of its own for the field's response): 5.2 min on 16 vCPUs (AMD EPYC).", "pydefect, finite-size charge corrections, 5 runs: 2 s each on 4 vCPUs (AMD EPYC), summing to 10 s.", "Its runs, timed or not, include those on the perfect crystal, and any on an element, but not those behind its hull of competing phases."]}}